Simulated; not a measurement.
{"formula": "CsGeI3", "space_group": "R3m", "property": "the gap in a hybrid made for molecules, with unscreened exchange at long range", "method": {"name": "a long-range corrected hybrid, starting from the crystal as relaxed in r²SCAN+rVV10", "program": "dft", "settings": {"hybrid": "CAM-B3LYP"}, "run_in": "CAM-B3LYP", "as_run": ["The DFT code calculated the crystal as relaxed in r²SCAN+rVV10, with no atom moved, in CAM-B3LYP, which has 19% exact exchange at short range and 65% at long range, with parameters fitted to molecules."], "in_general": "CAM-B3LYP (Yanai et al., 2004) and LC-ωPBE (Vydrov and Scuseria, 2006) lack a crystal's screening. Spin–orbit coupling and zero-point motion are left out. Allowing for those, in our tests CAM-B3LYP's gaps were 1 to 3 eV too wide in semiconductors and main-group oxides, and LC-ωPBE's 4 to 5, reaching 5 and 7 with partly filled d shells. CAM-B3LYP was within about 1 eV in alkali halides and alkaline-earth fluorides. The DFT code gives the levels and the moments. Our own scripts find the band edges, taking levels between the k-mesh's points from a like hybrid of shorter range.", "caveats": ["Spin–orbit coupling, which is left out, may narrow this gap. In our tests on 207 iodides, pooled over methods from PBE and r²SCAN to hybrids and G₀W₀, it took 0.2 eV off the gap in the median, and up to 0.5."]}, "notes": ["The DFT code calculated the crystal as relaxed in r²SCAN+rVV10, with no atom moved, in CAM-B3LYP, which has 19% exact exchange at short range and 65% at long range, with parameters fitted to molecules."], "values": {"band_gap_by_CAM-B3LYP_in_eV": 3.42}, "structure": {"cell": {"a": 8.322, "c": 10.51}, "sites": [["Cs", "3a", 0, 0, 0], ["Ge", "3a", 0, 0, 0.4682], ["I", "9b", 0.1657, 0.8343, 0.3367]], "relaxed_in": "r²SCAN+rVV10", "starting_structure": "a measured one from the Crystallography Open Database"}, "notes_on_the_results": {"notes": ["Band gap (CAM-B3LYP): 3.42 eV, direct, at the zone-boundary point k = (0, 0, 1.5). Spin–orbit coupling, which is left out, may narrow this gap. In our tests on 207 iodides, pooled over methods from PBE and r²SCAN to hybrids and G₀W₀, it took 0.2 eV off the gap in the median, and up to 0.5. r²SCAN+rVV10's own gap is 0.83 eV, and direct. Here k is in the reciprocal axes of the conventional cell."]}, "run_times": {"this_calculation": ["CAM-B3LYP single point (5 atoms, 80 k-points): 39 s on 16 vCPUs (Intel Xeon).", "The DFT code, double-range-separated hybrid single point with band energies (5 atoms, 80 k-points, bands at 1 k-point): 75 s on 16 vCPUs (Intel Xeon).", "Together these used 30 vCPU-minutes."]}}